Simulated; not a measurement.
{"material": "amorphous Ti₀.₈Ga₀.₂O₁.₆₃N₀.₁₈ on 4H-SiC", "family": "amorphous insulators on GaN and silicon carbide", "design": {"channel": "4H-SiC", "host": "Ti", "guest": "Ga", "share": 0.2, "nitrogen": 0.1}, "what": "one cell of amorphous Ti₀.₈Ga₀.₂O₁.₆₃N₀.₁₈", "formula": "Ga8Ti32N8O64", "method": "Quenched from the melt with the learned potential PET-MAD, which also gave the vibrations, and relaxed with its cell in r²SCAN (our DFT code). The gap with vibrations is from one snapshot, so its difference from the gap at rest is noisy. A gap is at Γ. It passes over one filled level for every 20 anions, and up to as many empty ones that are spread over fewer than ten atoms. The number of empty levels that are passed over is 0 in r²SCAN, 1 in HSE06, and in dielectric-dependent PBE0 0 at rest and 0 in the snapshot. So those four gaps may not all end on the same level. With no empty level passed over in each, and the same filled ones, the gaps would be 2.77, 3.80, 4.31 and 4.17 eV. Our DFT code is version 0.2.0, and VASP is version 6.6.1, in our patched build r10. PET-MAD gives forces in two ways, as the gradient of its energy and by a quicker direct prediction, which needn't agree with it. This cell was quenched with the gradient, and the glasses in the method's own check against measurements with the direct forces. The optical permittivity is from r²SCAN in VASP.", "check_against_measurements": {"summary": "Barriers for holes were compared with 18 photoemission values from three groups, mostly of simple oxides on GaN. A change of insulator within one group's values was 0.63 eV off, against 1.03 eV for predicting no change, but among the metal oxides alone it was hardly better than predicting no change. Barriers for electrons failed the same check (1.6 eV off, no better than no change), and oxynitrides, the interface's own dipole and the other properties are unchecked.", "properties": {"barrier for holes": {"bar": "missed, with an error in a change of 0.63 eV, where 0.5 was allowed and predicting no change gives 1.03", "least_change_taken_as_resolved": "0.65 eV"}}, "failed": {"barrier for electrons": "an error in a change of 1.63 eV, against a bar of 0.50 and 1.60 for predicting no change"}}, "known_limit": "Against 12 measured cases on GaN and SiC, ten of this method's conduction edges were within about 0.8 eV, as often high as low. MgO's was about 3 eV too low, and that of an oxide of Al and Ti 1.5 eV too high. So a change in the barrier for electrons between insulators was no better than predicting none.", "caveats": ["By our own rule, a cell is partly crystallised if its cations' strongest Bragg peak is over half a perfect crystal's. Glassy ones have 0.15 to 0.4 of it, and some lie between.", "The hybrid's gaps of these glasses can miss those of real films by about 2 eV either way. Silica's is 9.9 eV against a measured 8.9 (Afanas'ev and Stesmans, 2000), and MgO's barriers on GaN are 2.3 eV for holes and 0.1 for electrons, against a measured 1.2 and 2.8 (Supardan and colleagues, 2019)."], "quench_ps": 13.8, "partly_crystallised": false, "density_g_cm3": 3.602, "optical_permittivity_zz": 4.513, "gap_ev": {"r2scan": 2.769, "hse06": 3.812, "dielectric_dependent_pbe0": 4.308, "dielectric_dependent_pbe0_with_vibrations": 4.168}, "cations": {"Ga": {"anions_around": 4.125, "median_bond_angstrom": 1.878}, "Ti": {"anions_around": 5.281, "median_bond_angstrom": 1.938}}, "largest_force_left_ev_angstrom": 0.033, "structure_from_learned_potential": {"lattice_angstrom": [[11.454, 0.0, 0.0], [0.0, 11.454, 0.0], [0.0, 0.0, 11.454]], "sites_fractional": [["N", 0.5816, 0.7691, 0.0259], ["O", 0.3164, 0.6198, 0.3088], ["O", 0.5333, 0.9609, 0.8625], ["Ti", 0.6528, 0.6361, 0.7758], ["Ti", 0.7729, 0.8144, 0.637], ["O", 0.0759, 0.3041, 0.6958], ["N", 0.2689, 0.1492, 0.0751], ["Ti", 0.024, 0.5091, 0.4307], ["Ti", 0.3683, 0.5028, 0.2047], ["O", 0.1472, 0.7291, 0.8946], ["Ga", 0.3461, 0.042, 0.1713], ["O", 0.6247, 0.9475, 0.3195], ["O", 0.5015, 0.1043, 0.6792], ["Ti", 0.3273, 0.5371, 0.4607], ["Ti", 0.6184, 0.9909, 0.7269], ["Ti", 0.5027, 0.226, 0.7964], ["Ti", 0.3255, 0.2702, 0.9823], ["O", 0.1568, 0.7755, 0.3875], ["Ti", 0.7196, 0.314, 0.3677], ["O", 0.1768, 0.5141, 0.4694], ["O", 0.3938, 0.3656, 0.0985], ["O", 0.0316, 0.0387, 0.7496], ["Ti", 0.7411, 0.3371, 0.7955], ["Ti", 0.2241, 0.814, 0.5291], ["O", 0.3353, 0.6844, 0.5349], ["O", 0.0336, 0.0895, 0.3167], ["O", 0.0096, 0.3741, 0.3312], ["Ga", 0.6307, 0.9853, 0.1665], ["O", 0.5744, 0.3656, 0.7513], ["O", 0.3693, 0.6069, 0.0514], ["O", 0.8238, 0.6885, 0.9909], ["O", 0.9742, 0.433, 0.5546], ["O", 0.0041, 0.1672, 0.5302], ["O", 0.6611, 0.1325, 0.0934], ["O", 0.542, 0.7246, 0.4412], ["Ti", 0.948, 0.2174, 0.3692], ["Ti", 0.049, 0.4359, 0.1776], ["O", 0.9787, 0.5829, 0.7477], ["O", 0.4498, 0.1548, 0.2398], ["O", 0.3984, 0.7592, 0.8619], ["O", 0.4732, 0.2049, 0.9583], ["Ti", 0.91, 0.9799, 0.0582], ["O", 0.0115, 0.6053, 0.2859], ["O", 0.5918, 0.2697, 0.4635], ["N", 0.6051, 0.8743, 0.6136], ["O", 0.5183, 0.5667, 0.2088], ["Ti", 0.1074, 0.9501, 0.3317], ["Ti", 0.6665, 0.819, 0.3959], ["O", 0.1911, 0.5059, 0.1731], ["O", 0.2489, 0.9659, 0.2687], ["Ti", 0.4649, 0.2634, 0.3752], ["O", 0.3672, 0.9013, 0.5708], ["O", 0.6959, 0.788, 0.8137], ["O", 0.5395, 0.5535, 0.8905], ["O", 0.7574, 0.5175, 0.8388], ["Ga", 0.2113, 0.2577, 0.7522], ["Ti", 0.7325, 0.8155, 0.9777], ["N", 0.7958, 0.995, 0.9273], ["Ga", 0.6783, 0.5691, 0.2565], ["O", 0.2908, 0.9049, 0.9963], ["N", 0.7442, 0.6535, 0.6393], ["Ti", 0.8132, 0.5251, 0.9934], ["O", 0.7792, 0.9872, 0.6959], ["O", 0.3027, 0.5433, 0.8057], ["O", 0.801, 0.4056, 0.6606], ["O", 0.8348, 0.2695, 0.4813], ["O", 0.1465, 0.7728, 0.6513], ["O", 0.0808, 0.2898, 0.1339], ["O", 0.2441, 0.1186, 0.6673], ["O", 0.5143, 0.6335, 0.6844], ["Ti", 0.4308, 0.469, 0.738], ["Ti", 0.2957, 0.656, 0.9105], ["Ti", 0.8769, 0.5499, 0.6357], ["Ti", 0.1417, 0.8574, 0.0169], ["O", 0.9362, 0.6356, 0.4937], ["O", 0.9198, 0.1403, 0.0349], ["Ga", 0.1007, 0.0703, 0.6088], ["Ti", 0.454, 0.8756, 0.9654], ["O", 0.6893, 0.5336, 0.0923], ["Ga", 0.3733, 0.065, 0.5813], ["O", 0.9203, 0.8173, 0.7249], ["Ti", 0.4821, 0.7603, 0.5804], ["O", 0.7501, 0.4681, 0.3539], ["O", 0.1423, 0.9632, 0.4968], ["O", 0.8229, 0.2206, 0.275], ["Ga", 0.0492, 0.7219, 0.7646], ["Ti", 0.9339, 0.2844, 0.6305], ["O", 0.9708, 0.8577, 0.2857], ["Ti", 0.9012, 0.7344, 0.3552], ["O", 0.0812, 0.9998, 0.0883], ["N", 0.5921, 0.3236, 0.2468], ["O", 0.7705, 0.9077, 0.1208], ["O", 0.7736, 0.3305, 0.9573], ["O", 0.3766, 0.1644, 0.4599], ["O", 0.8581, 0.228, 0.762], ["O", 0.6621, 0.1764, 0.8322], ["Ti", 0.7636, 0.1606, 0.969], ["O", 0.393, 0.4556, 0.5882], ["O", 0.9816, 0.8835, 0.9426], ["O", 0.1494, 0.7585, 0.1313], ["Ti", 0.5383, 0.6114, 0.0378], ["Ti", 0.1086, 0.1648, 0.0434], ["Ga", 0.1666, 0.6693, 0.2608], ["O", 0.8124, 0.834, 0.4778], ["O", 0.3819, 0.4132, 0.3486], ["O", 0.9468, 0.4843, 0.0659], ["Ti", 0.9086, 0.9622, 0.7997], ["O", 0.4781, 0.9622, 0.1115], ["N", 0.7485, 0.7136, 0.2978], ["N", 0.3592, 0.3145, 0.7965], ["O", 0.1651, 0.2452, 0.9128], ["Ti", 0.5308, 0.246, 0.1335]]}, "structure_after_r2scan": {"lattice_angstrom": [[11.478, 0.006, -0.157], [0.006, 11.227, 0.157], [-0.157, 0.157, 11.543]], "sites_fractional": [["N", 0.5768, 0.7654, 0.0215], ["O", 0.3192, 0.6239, 0.3076], ["O", 0.5387, 0.9695, 0.8743], ["Ti", 0.655, 0.6446, 0.7732], ["Ti", 0.7786, 0.8249, 0.6286], ["O", 0.0752, 0.2977, 0.6965], ["N", 0.2722, 0.147, 0.0777], ["Ti", 0.0216, 0.5079, 0.43], ["Ti", 0.3675, 0.5062, 0.2052], ["O", 0.1473, 0.7296, 0.8927], ["Ga", 0.35, 0.0361, 0.1763], ["O", 0.6308, 0.9539, 0.3186], ["O", 0.5012, 0.0991, 0.6867], ["Ti", 0.3286, 0.5333, 0.4594], ["Ti", 0.624, 0.9801, 0.7332], ["Ti", 0.5045, 0.2201, 0.8014], ["Ti", 0.329, 0.2708, 0.9826], ["O", 0.1481, 0.7731, 0.3887], ["Ti", 0.7176, 0.3107, 0.3711], ["O", 0.1766, 0.5105, 0.4633], ["O", 0.394, 0.3662, 0.0993], ["O", 0.0382, 0.0353, 0.7538], ["Ti", 0.7402, 0.3404, 0.7924], ["Ti", 0.2231, 0.8095, 0.5292], ["O", 0.3372, 0.6832, 0.5294], ["O", 0.0383, 0.0959, 0.3179], ["O", 0.0066, 0.3729, 0.3308], ["Ga", 0.6337, 0.984, 0.1652], ["O", 0.5725, 0.3638, 0.7513], ["O", 0.3668, 0.6058, 0.0451], ["O", 0.8067, 0.6851, 0.9758], ["O", 0.973, 0.4304, 0.5545], ["O", 0.0, 0.1597, 0.5349], ["O", 0.663, 0.1353, 0.0948], ["O", 0.5419, 0.7285, 0.4361], ["Ti", 0.9458, 0.2151, 0.3751], ["Ti", 0.0475, 0.4354, 0.1787], ["O", 0.9765, 0.5791, 0.744], ["O", 0.4521, 0.1512, 0.2455], ["O", 0.3957, 0.7707, 0.8532], ["O", 0.4759, 0.2058, 0.9632], ["Ti", 0.912, 0.975, 0.0631], ["O", 0.0075, 0.6079, 0.2853], ["O", 0.5927, 0.2632, 0.4654], ["N", 0.6079, 0.8799, 0.6067], ["O", 0.5171, 0.5706, 0.207], ["Ti", 0.1085, 0.9515, 0.33], ["Ti", 0.6692, 0.8183, 0.3919], ["O", 0.1891, 0.5079, 0.1794], ["O", 0.2517, 0.9629, 0.2741], ["Ti", 0.4652, 0.259, 0.3764], ["O", 0.3671, 0.8997, 0.5701], ["O", 0.6878, 0.8061, 0.8066], ["O", 0.5349, 0.5527, 0.8863], ["O", 0.7532, 0.5163, 0.8327], ["Ga", 0.2131, 0.2546, 0.7542], ["Ti", 0.7251, 0.8186, 0.9741], ["N", 0.7978, 0.9979, 0.9291], ["Ga", 0.6775, 0.5652, 0.2554], ["O", 0.2903, 0.9043, 0.9973], ["N", 0.7473, 0.6621, 0.6402], ["Ti", 0.8045, 0.512, 0.9926], ["O", 0.7809, 0.993, 0.6964], ["O", 0.3025, 0.548, 0.7971], ["O", 0.7956, 0.4059, 0.6551], ["O", 0.8327, 0.2649, 0.4863], ["O", 0.1484, 0.7657, 0.6512], ["O", 0.0841, 0.2922, 0.1329], ["O", 0.2466, 0.1152, 0.6705], ["O", 0.5183, 0.637, 0.6809], ["Ti", 0.4316, 0.4699, 0.7398], ["Ti", 0.2981, 0.6602, 0.9011], ["Ti", 0.8756, 0.5503, 0.6298], ["Ti", 0.1422, 0.8566, 0.0157], ["O", 0.9348, 0.6369, 0.4897], ["O", 0.9189, 0.1394, 0.0448], ["Ga", 0.104, 0.0645, 0.6115], ["Ti", 0.4525, 0.8785, 0.9656], ["O", 0.6861, 0.5263, 0.0939], ["Ga", 0.3744, 0.0648, 0.5863], ["O", 0.9223, 0.8211, 0.7261], ["Ti", 0.4837, 0.7653, 0.5724], ["O", 0.7538, 0.468, 0.3595], ["O", 0.1432, 0.9621, 0.4967], ["O", 0.8183, 0.2159, 0.2824], ["Ga", 0.0492, 0.7194, 0.7629], ["Ti", 0.9313, 0.28, 0.6328], ["O", 0.9677, 0.8669, 0.2742], ["Ti", 0.9028, 0.7384, 0.3487], ["O", 0.0842, 0.9981, 0.0897], ["N", 0.592, 0.3283, 0.248], ["O", 0.7679, 0.9024, 0.1189], ["O", 0.7747, 0.3367, 0.9587], ["O", 0.3731, 0.1648, 0.4625], ["O", 0.8603, 0.2298, 0.7698], ["O", 0.6645, 0.1796, 0.8372], ["Ti", 0.7657, 0.1617, 0.9739], ["O", 0.3954, 0.455, 0.5887], ["O", 0.9809, 0.8823, 0.946], ["O", 0.1466, 0.7575, 0.1322], ["Ti", 0.5351, 0.606, 0.0338], ["Ti", 0.1133, 0.1647, 0.0449], ["Ga", 0.1652, 0.6683, 0.2637], ["O", 0.8163, 0.8387, 0.4718], ["O", 0.3836, 0.4129, 0.3485], ["O", 0.942, 0.4896, 0.0676], ["Ti", 0.9114, 0.9652, 0.8039], ["O", 0.4794, 0.959, 0.1145], ["N", 0.7495, 0.7136, 0.2941], ["N", 0.3602, 0.3134, 0.7996], ["O", 0.1672, 0.2465, 0.9136], ["Ti", 0.5308, 0.2459, 0.1386]]}, "run_times": ["r²SCAN and HSE06 on the channel's crystal in our DFT code (8 atoms): 8 s on 16 vCPUs (Intel Xeon).", "melt and quench of the insulator on the channel with PET-MAD, 10 runs (278 atoms): 1,010 to 2,592 s each on 16 vCPUs (AMD EPYC).", "r²SCAN relaxation of the stack in our DFT code, 10 runs (374 atoms): 169 to 728 s each on 16 vCPUs (Intel Xeon).", "melt, quench and vibrations of the glass with PET-MAD, on its energy's gradient, 6 runs (112 atoms): 4,351 to 4,649 s each on 4 vCPUs (AMD EPYC).", "r²SCAN relaxation of the glass in our DFT code, 6 runs (112 atoms): 147 to 460 s each on 16 vCPUs (AMD EPYC, Intel Xeon).", "levels of the glass in our DFT code, once with HSE06 and twice with dielectric-dependent PBE0, 6 runs (112 atoms): 397 to 775 s each on 16 vCPUs (AMD EPYC, Intel Xeon).", "r²SCAN bands of the glass on 2×2×2 k-points in our DFT code (112 atoms): 45 s on 16 vCPUs (Intel Xeon)."]}